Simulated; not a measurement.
{"fragment": "CH3CH(CH3)CH3", "formula": "C4H10", "face": "CoAl(110)", "about": "Part of a network of reactions for the thermal atomic layer deposition of CoAl on itself. The slab was cut from the crystal at rev-vdW-DF2's lattice (a = 2.839 Å), and is 6.2 Å thick, with its lowest 50% of atoms held and Al and Co outermost. It's the face that NiAl and RhAl have lowest in rev-vdW-DF2, and its surface energy is 5% above that of CoAl's own lowest, (210), at the middle of the film's range of chemical potentials. In rev-vdW-DF2's tests of this slab with Cl, CO and an adatom, a finer k-mesh than the energies' moved an energy of adsorption by up to 0.02 eV (0.8%), a wider cell (where the site was the same) by 0.006 eV (0.3%), and more held layers by 0.04 eV (1.9%), where the percentages are of those energies' mean size. The clean slab has no moment in rev-vdW-DF2, but r²SCAN+rVV10 has a magnetic state that is 41 meV an atom lower, which isn't used.", "method": "Plane-wave PAW DFT. rev-vdW-DF2 made the structures and vibrations, from starts that learned potentials proposed, and r²SCAN+rVV10, optB88-vdW and RPBE are single points on those structures. optB88-vdW is close kin to rev-vdW-DF2, so their agreement shows little, and RPBE has no dispersion, so it binds large fragments too weakly. A star marks what is adsorbed. Each fragment is alone in its cell on a clean face, where a film that grows is crowded and rough. Energies are electronic, with no zero-point energy unless they say so. The slab is Al32Co32, with its lowest 32 atoms held, in a cell of 0.91 nm² by 25 Å, with a dipole correction. Its k-mesh is 2×2 shifted for structures and 3×3 shifted for energies, which are extrapolated from a Gaussian smearing of 0.2 eV. Each energy had a search for lower electronic states. rev-vdW-DF2's also tested for a magnet, and the other methods have spin only where it found one. Free molecules and solids were relaxed in rev-vdW-DF2 too, in cells and meshes of their own, and each method has one cutoff for them and the slab. Atoms count as bonded within 1.22 times the sum of their covalent radii plus 0.1 Å, and hollows of different stacking aren't told apart. Wavenumbers are with the slab held still, so by the reduced mass the stretch of a bond to one of its atoms is too low, by up to about half where that atom is much the lighter.", "search": "The learned potential PET-MAD relaxed 112 starts, which were made by docking it at random sites. It then tried 64 changes to the lowest. Another learned potential relaxed 144 more starts. DFT relaxed 5 of the proposed structures.", "known_errors": ["Against 9 binding energies of H, O and small molecules on Ru, Rh and Ir, derived from measurements, the mean absolute error was 0.33 eV (29% of the mean size) in rev-vdW-DF2, 0.49 (43%) in r²SCAN+rVV10, 0.33 (29%) in optB88-vdW and 0.29 (25%) in RPBE. In rev-vdW-DF2, all of them were too strong. RPBE's error is mostly that of NH₃ and two alkanes, which it binds too weakly or not at all. In rev-vdW-DF2, 7 differences between them of over 0.2 eV (0.61 on average) were 25% off, and 100% had the right sign. So rev-vdW-DF2 missed our pass mark (0.2 eV and 25%, with differences under 50% off and 85% right in sign). Trends between faces are barely tested. No measured case had a halogen, a precursor or a large ligand, or was on Mo or a compound.", "A random 75 early fragments were searched again, about three times as hard and from another seed. In rev-vdW-DF2 that found a state over 0.1 eV lower (3% of a mean formation energy) in 6 of them, by at most 0.8 eV. The larger ones among them had had about 50 to 65 starts on PET-MAD, where later ones have 112."], "adsorption_energy_eV": {"reaction": "CH3CH(CH3)CH3(g) → CH3CH(CH3)CH3*", "rev-vdW-DF2": -0.47, "r²SCAN+rVV10": -0.54, "optB88-vdW": -0.54, "RPBE": 0.26, "range": "0.80 eV, 177% of their mean size (0.07 eV without RPBE)", "signs": "differ, but only by RPBE's"}, "formation_energy_eV": {"reaction": "4 CH4(g) → CH3CH(CH3)CH3* + 3 H2(g)", "rev-vdW-DF2": 1.42, "r²SCAN+rVV10": 1.61, "optB88-vdW": 1.36, "RPBE": 2.62, "range": "1.26 eV, 72% of their mean size (0.25 eV without RPBE)", "signs": "agree"}, "desorption": {"about": "Whole, by detailed balance with an ideal gas, assuming that every collision sticks with no barrier, on 15 sites a nm². It may react sooner. The adsorbate's atoms vibrate harmonically on a rigid slab, with imaginary modes and those under 50 cm⁻¹ raised to that, which understates the entropy of what is loosely bound.", "°C": [200, 300, 400], "rev-vdW-DF2_zero_point_change_on_adsorbing_eV": -0.03, "free_energy_of_adsorption_at_10_Pa_eV": {"rev-vdW-DF2": [0.64, 0.86, 1.09], "r²SCAN+rVV10": [0.57, 0.79, 1.02], "optB88-vdW": [0.57, 0.79, 1.02]}, "log10_rate_constant_per_s": {"rev-vdW-DF2": [10.8, 11.6, 12.1], "r²SCAN+rVV10": [10.1, 11.0, 11.6], "optB88-vdW": [10.1, 11.0, 11.6], "range": [0.7, 0.6, 0.5]}, "unbound_at_this_structure_or_too_weakly_bound_for_a_rate_in": ["RPBE"]}, "in_rev-vdW-DF2": {"bonded": "no bond to the slab", "bonds_to_the_slab_Å": "none, and the nearest contact is 2.02 Å", "own_bonds_Å": {"C1–C5": 1.52, "C5–H6": 1.14, "C5–C7": 1.52, "C5–C11": 1.52}, "bader_charge_e": -0.04, "bader_charges_e": {"C1": 0.02, "C5": 0.07, "C7": 0.02, "C11": 0.02}, "work_function_eV": {"clean": 5.0, "with_it": 4.55}, "largest_move_of_a_slab_atom_Å": 0.05, "wavenumbers_cm-1": "30 37 41 79 112 120 229 265 270 359 363 438 784 880 881 927 953 954 1130 1133 1158 1247 1250 1345 1346 1374 1419 1422 1424 1444 1446 1453 2426 2914 2915 2920 2978 2981 2982 2985 2986 2987", "structure_Å": "C1 0.00 0.00 3.46; H2 0.04 -0.03 4.57; H3 -0.09 -1.04 3.11; H4 0.96 0.40 3.10; C5 -1.18 0.86 3.01; H6 -1.17 0.85 1.86; C7 -2.51 0.27 3.44; H8 -2.57 0.22 4.54; H9 -3.36 0.88 3.09; H10 -2.65 -0.76 3.05; C11 -1.02 2.31 3.44; H12 -0.99 2.38 4.54; H13 -0.09 2.75 3.04; H14 -1.86 2.93 3.09"}, "run_times": ["a search for a fragment's poses with the learned potential PET-MAD (78 atoms): 505 s on 16 vCPUs (AMD EPYC).", "relaxations with a learned potential, and not DFT (78 atoms): 27 s on one shared H100.", "rev-vdW-DF2 relaxation of a slab, 6 runs (64 to 78 atoms): 17 to 248 s each on 16 vCPUs (AMD EPYC).", "rev-vdW-DF2 single point on a slab, with a search for lower electronic states, 3 runs (64 to 78 atoms): 11 to 364 s each on 16 vCPUs (AMD EPYC).", "r²SCAN+rVV10 single point on a slab, with a search for lower electronic states, 2 runs (64 to 78 atoms): 66 to 161 s each on 16 vCPUs (AMD EPYC).", "optB88-vdW single point on a slab, with a search for lower electronic states, 2 runs (64 to 78 atoms): 23 to 59 s each on 16 vCPUs (AMD EPYC).", "RPBE single point on a slab, with a search for lower electronic states, 2 runs (64 to 78 atoms): 18 to 40 s each on 16 vCPUs (AMD EPYC).", "rev-vdW-DF2 force constants of an adsorbate by finite differences in the DFT code, 3 runs (78 atoms): 307 to 362 s each on 16 vCPUs (AMD EPYC)."]}